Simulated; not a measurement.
{"formula": "SrCa2CdBr8", "space_group": "P2/m", "property": "refractive index and optical absorption", "method": {"name": "r²SCAN+rVV10 by independent particles, moved to HSE06's gap, without excitons, local fields, phonons or spin–orbit coupling", "program": "dft", "known_error": "In our tests on 54 crystals with direct gaps over 1.2 eV, it missed the refractive index measured below the gap by 3% on average, while Abbe numbers were about a quarter too high, and absorption near the edge was often only half the measured."}, "notes": ["The onsets rest on HSE06's gap, which is too narrow in such halides, and leave out excitons, which lower a real edge and so take back part of that error. In our tests on five, that gap lay from 1.5 eV under the measured edge of absorption to 0.3 above it.", "The remaining notes are on the crystal's structure and ground state.", "The gap of a halide in r²SCAN+rVV10 is typically 25 to 35% too narrow, by our tests."], "caution": "Some of these results are doubtful; see the notes after them.", "values": {"refractive_index_at_long_wavelengths": 1.82, "electronic_permittivity": 3.3, "refractive_index_at_589_nm": 1.85, "refractive_index_at_589_nm_by_polarisation": {"at 28° from c": 1.85, "at 29° from a": 1.85, "along b": 1.87}, "birefringence_at_long_wavelengths": 0.021, "birefringence_at_589_nm": 0.021, "abbe_number": 30, "onset_of_direct_absorption_at_1_per_μm_eV": 4.53, "onset_above_band_gap_eV": 0.07, "onset_of_direct_absorption_at_10_per_μm_eV": 5.09, "direct_absorption_at_589_nm_per_μm": 0, "efficiency_of_an_ideal_solar_cell_0.5_μm_thick_by_direct_absorption_percent": 0.0}, "structure": {"cell": {"a": 6.523, "b": 8.634, "c": 6.89, "beta": 90.25}, "sites": [["Sr", "1a", 0, 0, 0], ["Ca", "2l", 0.5, 0.2584, 0.5], ["Cd", "1b", 0, 0.5, 0], ["Br", "2m", 0.2629, 0, 0.6424], ["Br", "2n", 0.2474, 0.5, 0.6618], ["Br", "4o", 0.2463, 0.27, 0.1542]], "relaxed_in": "r²SCAN+rVV10", "starting_structure": "a calculated one from the Alexandria database"}, "ground_state": {"method": "r²SCAN+rVV10", "program": "dft", "energy_above_hull_meV_per_atom": 38, "magnetic_order": "none"}, "notes_on_the_results": {"notes": ["Every transition is moved up by 0.68 eV, which makes the least direct gap 4.45 eV, as in HSE06. That is also its band gap.", "The transition across r²SCAN+rVV10's least direct gap, at Γ, is allowed: its Kane energy 2|p|²/m is 1.01 eV, as a mean over polarisations. Another strong transition lies only 0.06 eV higher, and isn't counted.", "Some polarisation reaches 1 per μm at 4.48 eV, and at 4.86 eV all of them do, a spread of 0.39 eV. The first polarisation lies at 41° from c and the last along b, 90° apart.", "Up to 11 eV, the mean ε₂, smoothed by 0.1 eV, has peaks of 0.99 at 5.6 eV, 5.4 at 7.1 eV and 5.1 at 8.3 eV.", "Spin–orbit coupling, which is left out, narrows the least direct gap by 0.14 eV, and may move the onsets by as much."]}, "run_times": {"this_property": ["HSE06 single point with band energies (12 atoms, 16 k-points, bands at 6 k-points): 22 s on 16 vCPUs (Intel Xeon).", "r²SCAN+rVV10 single point with independent-particle optics (12 atoms, 48 k-points, 24-point k-mesh for the optics, 136 bands, k·p interpolation between the k-points): 2.4 min on 4 vCPUs (Intel Xeon).", "r²SCAN+rVV10 single point with independent-particle optics (12 atoms, 48 k-points, 1 k-point for the optics, 48 empty bands): 56 s on 4 vCPUs (Intel Xeon).", "Together these used 19 vCPU-minutes."]}}